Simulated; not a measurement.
{"formula": "VNi15Ge4", "space_group": "P4/mmm", "property": "Bader charges", "method": {"name": "r²SCAN, with Bader's analysis of the density", "program": "our DFT code", "known_error": "In our tests on over 100 crystals, our DFT code's and VASP's mean charges of an element differed by 0.01 e in the median, and by about 0.3 e at most, in perchlorates, where our DFT code's match a calculation with all the electrons."}, "notes": ["Sites are numbered by element in the order of the structure's list, and are given only where an element's atoms differ by 0.05 e or more.", "A Bader charge is not an oxidation state: in a salt it's usually smaller, and in an alloy it also counts how the atoms share the space.", "Our own script averages the atoms' charges, and gives any maximum of the density on a bond between two like atoms of a non-metal or metalloid to those atoms.", "Electrons between the atoms, as in an electride, count as an atom's unless the density has a maximum there."], "values": {"mean_charges_e": {"V": 1.17, "Ni": -0.13, "Ge": 0.2}, "charges_of_unlike_sites_e": {"Ni1": -0.34, "Ni2": -0.08, "Ni3": -0.08, "Ni4": -0.08, "Ni5": -0.22, "Ni6": -0.07}, "mean_basin_volumes_Å3": {"V": 9.0, "Ni": 10.8, "Ge": 12.4}}, "structure": {"cell": {"a": 3.531, "c": 17.631}, "sites": [["V", "1a", 0, 0, 0], ["Ni", "1c", 0.5, 0.5, 0], ["Ni", "2e", 0, 0.5, 0.5], ["Ni", "2h", 0.5, 0.5, 0.1983], ["Ni", "2h", 0.5, 0.5, 0.3993], ["Ni", "4i", 0, 0.5, 0.0972], ["Ni", "4i", 0, 0.5, 0.2991], ["Ge", "2g", 0, 0, 0.2011], ["Ge", "2g", 0, 0, 0.4004]], "relaxed_in": "r²SCAN", "starting_structure": "a calculated one from the Alexandria database"}, "ground_state": {"method": "r²SCAN", "program": "our DFT code", "energy_above_hull_meV_per_atom": 0, "magnetic_order": "none"}, "run_times": {"this_property": ["Our DFT code, r²SCAN single point with Bader charges (20 atoms, 1,014 k-points): 70 s on 16 vCPUs (Intel Xeon)."]}}